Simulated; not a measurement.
{"material": "amorphous SiO₂/largely crystalline HfO₂ with an oxide layer of 75% Sr and 25% Ca", "family": "dipole layers between amorphous silica and largely crystalline hafnia", "design": {"dopant": "Sr", "codopant": "Ca", "share": 25}, "added_cations_1e14_per_cm2": {"Ca": 1.81, "Sr": 5.44}, "method": "Learned potentials made this structure. NEP89 quenched the two films, and PET-MAD relaxed them, and then, with every mass set to 25 u, melted the middle of the stack at 5000 K, held it at 3200 K for 4.5 ps, cooled it to 1400 K in 9 ps and then to 100 K, and relaxed it. r²SCAN at 500 eV (PAW, Γ point, dipole correction) then relaxed it for up to 12 steps, towards 0.12 eV/Å. Atoms tagged 0 stayed where the potentials put them, and those tagged 2 moved as one body. The undoped stacks' and crystalline oxides' values were calculated beforehand in the DFT code, with the same PAW files. A threshold shift is the vacuum step of a blank, which is the same stack with a layer of HfO₂, less this stack's.", "check_against_measurements": "This method missed its check: for six elements, differences between mean shifts were 0.32 V off, where 0.25 was allowed and predicting no change gives 0.44. That supports a large change's direction, and not its size. The other quantities are unchecked. No measured shift was compared for Ca. Measured with Sr alone, in other stacks: the most negative of five caps of unknown dose (Kirsch et al., Applied Physics Letters, 2008), whose shifts were 0.25 to 0.6 V in size (Sivasubramani et al., VLSI Symposium 2007).", "limits": "There is no silicon channel, gate metal or fixed charge, and the layer was put at the interface by hand. The potentials have no explicit long-range electrostatics. PET-MAD's energies favour large dipoles more than r²SCAN's do, so it probably exaggerates differences between layers. The slab's free faces can set its gap. The melt's height is fixed by an assumed volume for each oxide, which the added thickness mostly repeats.", "note": "This is one small glass. Its step scatters from glass to glass by 0.6 to 1.2 V, depending on the layer, so only the mean of many is a prediction. A state's shares are as the DFT code divides it among the atoms, and another division would give other shares.", "zero_of_the_shifts": "The blank only adds HfO₂ to HfO₂, which should shift nothing, yet its vacuum step lies 0.26 ± 0.05 V from that of the stack with no layer, for an unknown cause. So the zero of these shifts is unsure by about that much, and those from the blank were mostly more negative than the measured ones.", "threshold_shift_of_all_cells_V": {"mean": -1.085, "standard_error": 0.088, "cells": 127, "mean_from_the_stack_with_no_layer": -0.816}, "r2SCAN": {"vacuum_step_hafnia_less_silica_eV": -0.082, "slab_gap_eV": 3.172, "highest_filled_state_shares": {"O": 0.93, "Si": 0.0, "Hf": 0.01, "Sr": 0.05, "Ca": 0.01}, "lowest_empty_state_shares": {"O": 0.67, "Si": 0.18, "Hf": 0.03, "Sr": 0.1, "Ca": 0.03}, "threshold_shift_V": -1.063, "largest_force_left_eV_per_angstrom": 0.297, "dopants": {"Ca": {"effective_coordination_number": 5.7, "oxygen_bond_angstrom": 2.345, "share_of_its_oxygens_on_Si": 0.46, "share_of_its_oxygens_on_Hf": 0.46}, "Sr": {"effective_coordination_number": 4.51, "oxygen_bond_angstrom": 2.463, "share_of_its_oxygens_on_Si": 0.52, "share_of_its_oxygens_on_Hf": 0.48}}, "Si_O_Si_bridges": 43, "oxygens_on_one_Si": 10, "O_O_bonds": 0}, "structure_from_the_learned_potentials": {"cell_angstrom": [10.5, 10.5, 29.0], "elements": "O O O O O O O O O Si O O Si Si O Si Si Si O O O O O O O Si O O O O O Si O O O O O O O O O O Si Si Si O Si O O O Si O O O Si Si O O Si Si Si O Si O Si Si O O Si O Si Si O Hf O O Hf Hf Hf O O Hf Hf O O O O Hf O O O O Hf Hf Hf Hf Hf O O O O Hf Hf O O O Hf O Hf O O O Hf Hf O O Hf O O Hf O Hf O O O Hf Hf O O O O O O Hf O O O O O O O O O O O O O O O O Sr Ca O Sr O Sr Sr Ca Sr Sr", "tags": "0110111011010100010100100010011100100001110011011111110100010000010011112111221212211112112211111122211222221222112122222212122111112212221211111111111111111111", "positions_angstrom": [[2.528, 2.356, 7.826], [3.94, 9.205, 8.994], [1.201, 4.792, 11.823], [9.384, 2.866, 5.553], [5.229, 2.738, 13.532], [3.439, 4.562, 10.588], [8.987, 3.012, 17.866], [5.701, 1.542, 8.211], [4.857, 1.857, 10.878], [2.45, 8.667, 9.524], [9.777, 0.232, 5.823], [2.757, 8.33, 11.057], [1.121, 2.605, 8.6], [8.05, 0.05, 13.163], [4.651, 5.591, 5.283], [5.046, 5.304, 8.438], [5.757, 1.38, 6.598], [10.289, 9.937, 9.639], [10.267, 6.33, 7.639], [8.711, 1.561, 12.647], [6.161, 8.542, 7.941], [0.676, 4.146, 8.443], [8.372, 7.158, 11.638], [8.3, 8.687, 6.271], [2.06, 7.514, 8.424], [2.782, 2.344, 6.207], [7.253, 10.488, 11.696], [6.246, 7.569, 5.498], [6.214, 5.723, 7.406], [9.564, 0.74, 10.303], [1.391, 9.952, 9.344], [0.348, 5.507, 12.958], [2.756, 3.814, 5.519], [6.211, 10.37, 6.124], [7.344, 2.22, 10.203], [10.495, 1.789, 7.758], [9.468, 9.701, 8.277], [2.093, 6.323, 6.114], [4.251, 1.66, 5.985], [5.795, 8.361, 10.682], [1.448, 2.576, 10.196], [9.148, 5.25, 9.919], [6.706, 8.83, 6.444], [8.045, 3.649, 6.14], [8.369, 5.551, 11.336], [2.775, 2.755, 12.382], [3.29, 5.213, 6.102], [0.892, 5.131, 14.439], [2.409, 7.156, 15.159], [4.753, 6.639, 9.27], [4.22, 2.038, 12.523], [5.638, 3.989, 9.221], [10.164, 8.758, 10.74], [9.301, 4.984, 12.662], [1.117, 7.121, 7.153], [8.222, 1.198, 11.067], [1.428, 1.684, 5.558], [7.371, 4.934, 5.311], [9.78, 4.975, 8.405], [2.249, 3.706, 11.147], [6.162, 5.963, 5.8], [6.855, 2.518, 6.163], [9.676, 9.382, 6.707], [8.59, 4.231, 7.58], [10.389, 1.69, 6.127], [5.254, 8.205, 9.202], [3.717, 4.89, 7.632], [0.492, 8.458, 6.461], [9.582, 8.107, 12.078], [0.196, 7.17, 12.859], [5.804, 2.435, 9.608], [1.724, 5.796, 15.745], [3.561, 9.12, 23.717], [3.67, 4.238, 18.23], [5.251, 3.04, 17.811], [3.431, 5.584, 19.791], [1.812, 2.72, 23.286], [1.813, 7.968, 23.284], [10.466, 4.334, 18.369], [7.064, 6.679, 23.653], [5.387, 0.312, 18.004], [3.561, 5.304, 22.186], [5.312, 7.968, 23.285], [7.04, 0.303, 20.095], [1.786, 3.403, 18.045], [2.062, 0.436, 18.058], [6.949, 5.541, 19.989], [0.066, 0.055, 22.186], [0.018, 8.05, 19.661], [5.344, 8.23, 17.953], [0.06, 3.87, 23.71], [5.311, 9.435, 21.897], [1.794, 1.726, 19.57], [5.319, 1.703, 19.548], [5.324, 6.904, 19.599], [4.284, 7.258, 16.287], [7.069, 4.212, 18.042], [0.176, 10.242, 15.759], [0.063, 6.681, 23.653], [3.564, 1.43, 23.659], [1.813, 4.184, 21.895], [7.031, 9.537, 18.504], [3.556, 9.579, 18.335], [8.814, 9.439, 21.893], [1.814, 1.457, 21.705], [8.816, 6.71, 21.699], [8.812, 2.718, 23.279], [0.063, 9.122, 23.71], [8.882, 1.65, 19.564], [7.059, 3.868, 23.706], [5.309, 1.456, 21.699], [7.063, 1.429, 23.65], [8.767, 7.012, 19.552], [1.802, 7.145, 19.641], [5.312, 6.707, 21.701], [7.09, 2.788, 19.579], [5.31, 2.718, 23.28], [8.812, 4.187, 21.891], [8.818, 1.459, 21.697], [0.062, 5.304, 22.184], [1.815, 6.706, 21.701], [7.062, 0.052, 22.184], [0.065, 0.386, 20.007], [3.562, 3.871, 23.712], [0.202, 5.57, 19.952], [7.061, 5.304, 22.184], [3.562, 0.053, 22.19], [0.055, 2.868, 19.831], [3.653, 0.32, 20.055], [3.618, 8.153, 19.933], [2.193, 8.064, 17.894], [3.852, 9.308, 16.137], [1.815, 9.432, 21.893], [8.814, 7.971, 23.281], [3.603, 2.829, 19.756], [3.562, 6.679, 23.656], [0.063, 1.429, 23.656], [5.31, 4.185, 21.89], [7.02, 8.113, 19.952], [7.063, 9.12, 23.71], [5.306, 5.681, 17.888], [0.612, 5.724, 16.914], [8.434, 8.208, 17.823], [8.535, 0.368, 17.991], [6.917, 5.006, 11.652], [8.698, 5.57, 18.128], [3.134, 5.21, 16.405], [9.097, 9.276, 13.126], [3.959, 0.533, 13.118], [5.697, 7.044, 15.075], [7.296, 3.711, 13.706], [0.113, 9.545, 17.9], [7.366, 0.312, 14.561], [4.675, 6.248, 11.711], [7.367, 4.297, 16.051], [9.218, 1.433, 15.943], [1.895, 9.426, 14.539], [4.494, 9.984, 11.245], [5.115, 0.817, 15.451], [7.983, 6.7, 15.964]]}, "structure_after_r2SCAN": {"cell_angstrom": [10.5, 10.5, 29.0], "elements": "O O O O O O O O O Si O O Si Si O Si Si Si O O O O O O O Si O O O O O Si O O O O O O O O O O Si Si Si O Si O O O Si O O O Si Si O O Si Si Si O Si O Si Si O O Si O Si Si O Hf O O Hf Hf Hf O O Hf Hf O O O O Hf O O O O Hf Hf Hf Hf Hf O O O O Hf Hf O O O Hf O Hf O O O Hf Hf O O Hf O O Hf O Hf O O O Hf Hf O O O O O O Hf O O O O O O O O O O O O O O O O Sr Ca O Sr O Sr Sr Ca Sr Sr", "tags": "0110111011010100010100100010011100100001110011011111110100010000010011112111221212211112112211111122211222221222112122222212122111112212221211111111111111111111", "positions_angstrom": [[2.528, 2.356, 7.826], [3.95, 9.188, 8.958], [1.088, 4.898, 11.611], [9.384, 2.866, 5.553], [5.096, 2.846, 13.301], [3.422, 4.613, 10.526], [9.32, 2.943, 17.075], [5.701, 1.542, 8.211], [4.763, 1.939, 10.741], [2.455, 8.7, 9.497], [9.777, 0.232, 5.823], [2.72, 8.455, 11.054], [1.121, 2.605, 8.6], [7.891, -0.008, 12.969], [4.651, 5.591, 5.283], [5.046, 5.304, 8.438], [5.757, 1.38, 6.598], [10.323, 10.019, 9.593], [10.267, 6.33, 7.639], [8.736, 1.447, 12.51], [6.161, 8.542, 7.941], [0.676, 4.146, 8.443], [8.366, 7.202, 11.387], [8.3, 8.687, 6.271], [2.06, 7.514, 8.424], [2.782, 2.344, 6.207], [7.223, 10.505, 11.435], [6.246, 7.569, 5.498], [6.214, 5.723, 7.406], [9.594, 0.869, 10.142], [1.408, 9.986, 9.264], [0.286, 5.56, 12.804], [2.756, 3.814, 5.519], [6.211, 10.37, 6.124], [7.328, 2.302, 10.191], [10.495, 1.789, 7.758], [9.468, 9.701, 8.277], [2.093, 6.323, 6.114], [4.251, 1.66, 5.985], [5.802, 8.364, 10.664], [1.437, 2.581, 10.182], [9.162, 5.219, 9.882], [6.706, 8.83, 6.444], [8.045, 3.649, 6.14], [8.326, 5.594, 11.218], [2.636, 2.908, 12.346], [3.29, 5.213, 6.102], [0.861, 5.156, 14.271], [2.708, 7.032, 14.402], [4.751, 6.631, 9.273], [4.065, 2.151, 12.331], [5.658, 4.007, 9.174], [10.173, 8.942, 10.782], [9.225, 5.063, 12.573], [1.117, 7.121, 7.153], [8.246, 1.218, 10.922], [1.428, 1.684, 5.558], [7.371, 4.934, 5.311], [9.78, 4.975, 8.405], [2.191, 3.806, 11.054], [6.162, 5.963, 5.8], [6.855, 2.518, 6.163], [9.676, 9.382, 6.707], [8.59, 4.231, 7.58], [10.389, 1.69, 6.127], [5.257, 8.176, 9.196], [3.717, 4.89, 7.632], [0.492, 8.458, 6.461], [9.5, 8.146, 11.976], [0.105, 7.214, 12.762], [5.795, 2.476, 9.562], [2.08, 5.794, 15.248], [3.9, 9.036, 22.844], [4.008, 4.147, 17.434], [5.588, 2.948, 16.994], [3.775, 5.471, 18.965], [2.151, 2.635, 22.414], [2.152, 7.884, 22.412], [10.825, 4.209, 17.646], [7.403, 6.595, 22.781], [5.708, 0.212, 17.244], [3.9, 5.22, 21.314], [5.652, 7.883, 22.413], [7.416, 0.217, 19.221], [2.121, 3.269, 17.2], [2.518, 0.436, 17.106], [7.315, 5.462, 19.1], [0.405, -0.03, 21.313], [0.358, 7.968, 18.776], [5.724, 8.143, 17.06], [0.399, 3.786, 22.838], [5.65, 9.35, 21.025], [2.157, 1.62, 18.705], [5.671, 1.622, 18.734], [5.669, 6.852, 18.748], [4.619, 7.198, 15.483], [7.425, 4.177, 17.326], [0.449, 10.204, 14.893], [0.402, 6.596, 22.78], [3.903, 1.346, 22.787], [2.152, 4.099, 21.022], [7.393, 9.468, 17.611], [3.898, 9.483, 17.521], [9.154, 9.354, 21.021], [2.154, 1.373, 20.832], [9.155, 6.625, 20.826], [9.151, 2.633, 22.407], [0.402, 9.037, 22.838], [9.221, 1.544, 18.715], [7.399, 3.784, 22.834], [5.648, 1.371, 20.826], [7.403, 1.344, 22.778], [9.13, 6.943, 18.685], [2.085, 6.985, 18.677], [5.651, 6.622, 20.829], [7.427, 2.704, 18.782], [5.65, 2.634, 22.408], [9.151, 4.102, 21.019], [9.157, 1.374, 20.825], [0.401, 5.219, 21.312], [2.154, 6.621, 20.829], [7.402, -0.032, 21.312], [0.438, 0.302, 19.086], [3.902, 3.787, 22.84], [0.472, 5.485, 19.18], [7.401, 5.219, 21.312], [3.902, -0.031, 21.318], [0.404, 2.784, 19.051], [3.94, 0.228, 19.21], [3.956, 8.016, 19.023], [2.484, 8.109, 17.034], [4.194, 9.19, 15.31], [2.154, 9.348, 21.02], [9.153, 7.886, 22.409], [3.948, 2.738, 18.932], [3.901, 6.594, 22.784], [0.402, 1.345, 22.784], [5.649, 4.101, 21.018], [7.369, 8.045, 19.068], [7.402, 9.035, 22.838], [5.62, 5.611, 17.066], [1.372, 5.858, 16.72], [8.776, 8.12, 16.935], [8.897, 0.296, 17.127], [6.877, 5.043, 11.456], [9.126, 5.494, 17.26], [3.513, 5.08, 15.581], [8.799, 9.146, 13.052], [3.81, 0.632, 12.834], [5.865, 6.878, 14.11], [7.232, 3.55, 13.316], [0.455, 9.484, 17.017], [7.168, 0.388, 14.291], [4.734, 6.286, 11.824], [7.641, 4.329, 15.365], [9.605, 1.456, 15.128], [2.182, 9.331, 13.73], [4.605, 10.086, 11.1], [4.931, 1.063, 15.116], [8.203, 6.652, 15.106]]}, "run_times": ["melt and quench of 2 cells with the learned potential PET-MAD, 64 runs (160 atoms): 2,532 to 5,174 s each on 4 vCPUs (AMD EPYC, Intel Xeon).", "r²SCAN relaxation, 127 runs (160 atoms): 103 to 1,049 s each on 16 vCPUs (AMD EPYC, Intel Xeon).", "HSE06 single point, 4 runs (160 atoms): 415 to 643 s each on 16 vCPUs (AMD EPYC)."]}